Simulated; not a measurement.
{"formula": "K2CuCrS4", "space_group": "Fddd", "property": "relaxed structure and formation energy", "method": {"name": "r²SCAN+rVV10", "program": "dft"}, "notes": ["A learned potential took the relaxation's first steps, and DFT finished it. No distortion of lower symmetry was looked for, except any that an order of spins or orbitals brings, so the crystal may be unstable against one.", "The hull is built from a list of measured and predicted phases of these elements, in the same method. Most of those were relaxed by a learned potential and then loosely by DFT, which in a few left the potential's cell as it was.", "In our tests the cohesive energies of 22 transition metals missed by 0.4 eV per atom on average, and a compound carries its elements' errors in proportion.", "The states at the Fermi level are averaged over about 0.1 eV.", "The formation energy is relative to bcc K, fcc Cu, antiferromagnetic bcc Cr and orthorhombic S₈.", "Our list of phases has no other structure of this formula, so none was compared.", "Without a U, r²SCAN+rVV10 can turn an insulating sulfide or selenide with moments into a metal, as r²SCAN did GaV₄S₈ in our tests, though most such metals had no gap in HSE06 either.", "r²SCAN+rVV10 can give a metal moments that are too large, or that the real one lacks, and can choose the wrong order."], "caution": "Some of these results are doubtful; see the notes after them.", "structure": {"origin_choice": 2, "cell": {"a": 5.391, "b": 12.635, "c": 22.126}, "sites": [["K", "16g", 0.125, 0.125, 0.4452], ["Cu", "8a", 0.125, 0.125, 0.125], ["Cr", "8b", 0.125, 0.125, 0.625], ["S", "32h", 0.1057, 0.2762, 0.9302]], "relaxed_in": "r²SCAN+rVV10", "before_relaxation": {"source": "a calculated one, made by putting other elements into a structure from the Materials Project or the Crystallography Open Database and relaxing it with the learned potential PET-OMat", "space_group": "Fddd", "origin_choice": 2, "cell": {"a": 5.427, "b": 13.087, "c": 22.654}, "sites": [["K", "16g", 0.125, 0.125, 0.4453], ["Cu", "8a", 0.125, 0.125, 0.125], ["Cr", "8b", 0.125, 0.125, 0.625], ["S", "32h", 0.1027, 0.279, 0.9295]]}}, "values": {"formation_energy_eV_per_atom": -0.973, "energy_above_hull_meV_per_atom": 44, "cohesive_energy_eV_per_atom": 3.73, "band_gap_eV": 0.0, "states_at_fermi_level_per_eV_per_atom": 0.45, "unenhanced_sommerfeld_coefficient_mJ_per_K2_per_mol_of_atoms": 1.06, "density_g_per_cm3": 2.84, "volume_Å3_per_atom": 23.55, "magnetic_order": "ferromagnetic", "kind_of_order_is_decided_in_this_method": false, "net_moment_μB_per_formula_unit": 1.0, "dimensions_of_bonding": 3, "is_polar": false, "nearest_neighbours_Å": {"Cr–S": 2.14, "Cu–S": 2.27, "K–S": 3.24}, "neighbours": {"K": "8 S at 3.24 to 3.41 Å", "Cu": "4 S at 2.27 Å and 2 Cr at 2.70 Å [CuS₄ tetrahedron, angles 101 to 115°]", "Cr": "4 S at 2.14 Å and 2 Cu at 2.70 Å [CrS₄ tetrahedron]", "S": "1 Cr at 2.14 Å, 1 Cu at 2.27 Å (Cr–S–Cu 75°) and 4 K at 3.24 to 3.41 Å"}, "shortest_distances_of_other_pairs_Å": {"K–Cu": 3.77, "K–Cr": 3.77}, "lowest_mixture_of_other_formulas": [{"formula": "KCrS2", "space_group": "R-3m", "share_of_atoms": 0.409, "formation_energy_eV_per_atom": -1.281, "structure_is_from": "the Materials Project"}, {"formula": "KCu2S2", "space_group": "I4/mmm", "share_of_atoms": 0.284, "formation_energy_eV_per_atom": -0.705, "structure_is_from": "the Materials Project"}, {"formula": "K2S3", "space_group": "Cmc2_1", "share_of_atoms": 0.227, "formation_energy_eV_per_atom": -0.972, "structure_is_from": "the Materials Project"}, {"formula": "CuCr2S4", "space_group": "Fd-3m", "share_of_atoms": 0.08, "formation_energy_eV_per_atom": -0.902, "structure_is_from": "the Materials Project"}], "energy_above_that_mixture_meV_per_atom": 44}, "notes_on_the_results": {"notes": ["Through its 4 S, Cu shares edges with 2 Cr. Through its 4 S, Cr shares edges with 2 Cu. That count leaves out K.", "The relaxed crystal is itself among the listed phases, one from Alexandria.", "The magnetic order is undecided, since the lowest states are too close to rank with confidence."], "on_the_method": {"known_error": "On compounds with a large volume per atom in our tests, it missed measured formation enthalpies by 0.06 eV per atom and volumes by 1.7% on average. Its competing phases and elements may have used any of our builds. Put on one zero, their energies agreed within 0.13 meV per atom in nine of ten, but about one magnetic run in fifty ended in another state."}}, "run_times": {"relaxation_and_ground_state": ["The learned potential PET-OMat, first guess at the structure, which DFT may not use (16 atoms): 9 s on 4 vCPUs (AMD EPYC).", "r²SCAN+rVV10 single point (16 atoms, 30 k-points, spin-polarised): 16 s on 4 vCPUs (Intel Xeon).", "r²SCAN+rVV10 single point, 20 runs: from 8 s (16 atoms, 192 k-points, spin-polarised, light settings) to 5.5 min (64 atoms, 48 k-points, spin-polarised, light settings) on 16 vCPUs, summing to 33 min.", "r²SCAN+rVV10 relaxation, 2 runs (spin-polarised): 61 s (16 atoms, 160 k-points, 5 steps) and 1.8 min (32 atoms, 36 k-points, 6 steps) on 16 vCPUs (Intel Xeon).", "r²SCAN+rVV10 single point with band energies, 3 runs (16 atoms, 320 k-points, spin-polarised): from 34 s (bands at 130 k-points) to 66 s (bands at 15 k-points) on 16 vCPUs, summing to 2.4 min.", "Together these used 10 vCPU-hours."]}}